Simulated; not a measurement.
{"formula": "WS2", "space_group": "P6_3/mmc", "property": "point defect", "of": {"defect": "O on S's site"}, "method": {"name": "r²SCAN+rVV10 supercell at one k-point, searched from several starting structures in PBEsol, corrected for its size, and set against HSE06's band edges, with the energies of the states that are stable or nearly so from a larger supercell of 114 atoms", "program": "VASP 6.6.1, with our DFT code for the band edges and the permittivity, and pydefect 0.10.1 for the correction", "known_error": "This sort of defect wasn't checked systematically, but donors' levels deeper than 0.1 eV were 0.4 eV from measured ones on average, and anion vacancies' 0.6 eV; formation energies were 0.5 eV off for Schottky and Frenkel pairs, nearly all in halides, and a like calculation of neutral oxygen vacancies was 0.8 eV off; those tests had no larger supercell."}, "notes": ["Charges from +2 to −2 were calculated, in a supercell of 54 atoms whose images lie 9.5 Å apart. There, at one mean-value k-point, away from Γ, VASP relaxed 14 defect structures with PBEsol, and then, with r²SCAN+rVV10, the best at each charge that the defect held. A relaxation stops, often at its first step in the second functional, once it is predicted to gain under 4 meV more in the first or 8 meV in the second, and that gain is counted. One that runs out of steps may have up to 50 meV left. The size correction (after Kumagai and Oba) uses a static permittivity of 5.4 to 13.3 by axis.", "O₂ is taken as no richer than at 1000 K and 1 bar, and all else is at 0 K.", "An electron that might trap itself beside it wasn't sought. Only the nearest neighbours are listed, so longer bonds may be left out.", "The remaining notes are on the crystal's structure and ground state.", "The gap in r²SCAN+rVV10 is typically 20 to 30% too narrow, by our tests."], "structure": {"cell": {"a": 3.17, "c": 12.492}, "sites": [["W", "2c", "1/3", "2/3", 0.25], ["S", "4f", "1/3", "2/3", 0.6249]], "relaxed_in": "r²SCAN+rVV10", "starting_structure": "a measured one from the Crystallography Open Database"}, "values": {"host_band_gap_eV": 1.58, "stable_charges": [0], "transition_levels": [], "formation_energy_with_fermi_level_at_valence_band_top_eV": {"0": 0.45}, "formation_energy_with_fermi_level_in_mid_gap_eV": 0.45, "growth_for_these_energies": {"favours_the_defect": "most", "chemical_potentials_from_elements_at_0_K_eV": {"O": -3.22, "S": -1.38}, "in_equilibrium_with": ["solid WO₂ from the Materials Project"]}}, "ground_state": {"method": "r²SCAN+rVV10", "program": "our DFT code", "energy_above_hull_meV_per_atom": 0, "magnetic_order": "none"}, "notes_on_the_results": {"notes": ["Aligned by the mean electrostatic potential, HSE06's valence-band top lies 0.23 eV below r²SCAN+rVV10's, and its conduction-band bottom 0.20 eV above r²SCAN+rVV10's, whose gap is 1.15 eV with the supercell's settings. These values leave out spin–orbit coupling, which narrows the ground state's gap by 0.05 eV. Unless it is said below, a deep level stays put while those edges move, so its depth changes by that edge's shift.", "With r²SCAN+rVV10, VASP also relaxed the states that are stable or nearly so in a larger supercell, of 114 atoms whose images lie 13.8 Å apart, and corrected them likewise. That changed their energies by −0.03 eV at 0. The results include those changes, while the structures and any other state's energy are the first cell's. Counting from the valence-band top, the first cell alone gave no level in the gap.", "The defect is neutral at every Fermi level, with no level in the gap.", "At a charge of 0, it has 3 W at 2.08 Å, where S had 3 W at 2.41 Å, and lies 0.5 Å off the site."]}, "run_times": {"this_property": ["Our DFT code, r²SCAN single point, 2 runs (6 atoms): 5 s (98 k-points) and 5 s (432 k-points) on 4 vCPUs (AMD EPYC).", "Our DFT code, r²SCAN single point with band energies, 4 runs (6 atoms): from 4 s (98 k-points, bands at 7 k-points) to 5 s (98 k-points, bands at 21 k-points) on 4 vCPUs (AMD EPYC), summing to 18 s.", "Our DFT code, HSE06 single point with band energies (6 atoms, 243 k-points, bands at 4 k-points): 33 s on 16 vCPUs (AMD EPYC).", "Our DFT code, r²SCAN DFPT Γ-point phonons, permittivity and Born charges with their ground state (6 atoms, 243 k-points, 243-point k-mesh for the density and further k-points of its own for the field's response): 18 s on 16 vCPUs (AMD EPYC).", "pydefect, finite-size charge corrections, 13 runs: 2 to 3 s each on 4 vCPUs (AMD EPYC), summing to 32 s.", "Its runs, timed or not, include those on the perfect crystal, and any on an element, but not those behind its hull of competing phases."]}}